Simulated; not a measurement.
{"formula": "Ca3PbS4", "space_group": "Pmmm", "property": "refractive index and optical absorption", "method": {"name": "r²SCAN by independent particles, moved to HSE06's gap, without excitons, local fields, phonons or spin–orbit coupling", "program": "dft", "known_error": "In our tests on 54 crystals with direct gaps over 1.2 eV, it missed the refractive index measured below the gap by 3% on average, while Abbe numbers were about a quarter too high, and absorption near the edge was often only half the measured."}, "notes": ["If p, d or f levels of Pb form a band edge, spin–orbit coupling mixes them, which can shrink the spread between polarisations.", "The onsets share the error of HSE06's gap. In our tests on 56 compounds of Tl, Pb or Bi, HSE06 without spin–orbit coupling missed the measured gap by 0.5 eV on average, and was usually too wide.", "Coordinates of k are in the reciprocal axes of the conventional cell.", "The remaining notes are on the crystal's structure and ground state.", "The gap in r²SCAN is typically 20 to 30% too narrow, by our tests.", "With spin–orbit coupling a gap in r²SCAN is usually too narrow, so it needn't be nearer the real one than the gap without."], "caution": "Some of these results are doubtful; see the notes after them.", "values": {"refractive_index_at_long_wavelengths": 2.47, "electronic_permittivity": 6.09, "refractive_index_at_589_nm": 2.68, "refractive_index_at_589_nm_by_polarisation": {"along a": 2.53, "along b": 2.93, "along c": 2.55}, "birefringence_at_long_wavelengths": 0.204, "birefringence_at_589_nm": 0.396, "abbe_number": 7.3, "onset_of_direct_absorption_at_1_per_μm_eV": 2.86, "onset_above_band_gap_eV": 0.19, "onset_of_direct_absorption_at_10_per_μm_eV": 3.01, "direct_absorption_at_589_nm_per_μm": 0, "efficiency_of_an_ideal_solar_cell_0.5_μm_thick_by_direct_absorption_percent": 5.8}, "structure": {"cell": {"a": 4.074, "b": 5.782, "c": 8.195}, "sites": [["Ca", "1a", 0, 0, 0], ["Ca", "2t", 0.5, 0.5, 0.2471], ["Pb", "1c", 0, 0, 0.5], ["S", "1e", 0, 0.5, 0], ["S", "1g", 0, 0.5, 0.5], ["S", "2s", 0.5, 0, 0.238]], "relaxed_in": "r²SCAN", "starting_structure": "a calculated one, made by putting other elements into a structure from the Materials Project or the Crystallography Open Database and relaxing it with the learned potential PET-OMat"}, "ground_state": {"method": "r²SCAN", "program": "dft", "energy_above_hull_meV_per_atom": 17, "magnetic_order": "none"}, "notes_on_the_results": {"notes": ["Every transition is moved up by 0.28 eV, which makes the least direct gap 2.85 eV, as in HSE06. The band gap in HSE06 is 2.67 eV, and without phonons nothing is absorbed between the two.", "The transition across r²SCAN's least direct gap, at the zone-boundary point k = (0, 0.5, 0.5), is allowed: its Kane energy 2|p|²/m is 4.86 eV, as a mean over polarisations (0.00 along a, 15 along b and 0.00 along c).", "Some polarisation reaches 1 per μm at 2.85 eV, and at 3.35 eV all of them do, a spread of 0.50 eV. By axis, it is first reached at 3.35 eV along a, 2.85 eV along b and 3.16 eV along c.", "Up to 10 eV, the mean ε₂, smoothed by 0.1 eV, has peaks of 6.2 at 3.2 eV and 11 at 5.2 eV.", "Sunlight (AM1.5G) offers 4.3 mA/cm² above the band gap of 2.67 eV, of which a film 500 nm thick on a mirror, with no reflection at its front, absorbs 2.7 by direct transitions. With only the radiative loss of a perfect absorber with that gap, a film's efficiency would be 5.8%.", "Spin–orbit coupling, which is left out, narrows the least direct gap by 0.77 eV, and may move the onsets by as much. The absorption at 589 nm could then be much stronger. The Abbe number would be lower, with the edge so near to blue light. A solar cell's efficiency could be far from this one."]}, "run_times": {"this_property": ["HSE06 single point with band energies (8 atoms, 64 k-points, bands at 3 k-points): 23 s on 16 vCPUs (Intel Xeon).", "r²SCAN single point with independent-particle optics (8 atoms, 96 k-points, 48-point k-mesh for the optics, 85 bands, k·p interpolation between the k-points): 49 s on 4 vCPUs (Intel Xeon).", "r²SCAN single point with independent-particle optics (8 atoms, 96 k-points, 1 k-point for the optics, 32 empty bands): 16 s on 4 vCPUs (Intel Xeon).", "Together these used 10 vCPU-minutes."]}}